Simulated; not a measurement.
{"formula": "Rb3Au2I", "space_group": "I4/mmm", "property": "band gap", "method": {"name": "HSE06, without phonons or spin–orbit coupling, but for the values that name the coupling", "program": "dft", "known_error": "In our tests on 150 semiconductors to which it gave 1 to 4 eV, HSE06 missed the measured gap by 0.3 eV on average, and was up to about 1 eV too narrow in ionic ones."}, "notes": ["HSE06's band edges were sought on its k-mesh, at points where the ground state's bands lie at or near their edges, and where its own levels pointed to a narrower gap. So a place that symmetry doesn't fix is usually taken from those bands, and is only rough.", "The change that spin–orbit coupling makes to the gap is from HSE06 made self-consistent with it.", "Coordinates of k are in the reciprocal axes of the conventional cell."], "values": {"band_gap_eV": 3.21, "gap_type": "indirect", "valence_top_at": "near k = (0.4, 0, 0)", "conduction_bottom_at": "near k = (0.47, 0, 0.91)", "least_direct_gap_eV": 3.27, "least_direct_gap_at": "near k = (0.47, 0, 0.91)", "band_gap_with_spin_orbit_eV": 3.17, "least_direct_gap_with_spin_orbit_eV": 3.22}, "structure": {"cell": {"a": 5.054, "c": 21.341}, "sites": [["Rb", "2a", 0, 0, 0], ["Rb", "4e", 0, 0, 0.3291], ["Au", "4e", 0, 0, 0.1666], ["I", "2b", 0, 0, 0.5]], "relaxed_in": "r²SCAN", "starting_structure": "a calculated one from the Alexandria database"}, "ground_state": {"method": "r²SCAN", "program": "dft", "energy_above_hull_meV_per_atom": 64, "band_gap_eV": 3.05, "band_gap_with_spin_orbit_eV": 2.98, "magnetic_order": "none"}, "notes_on_the_results": {"notes": ["At their nearest, the two edges' k-points lie 0.17 Å⁻¹ apart."]}, "run_times": {"this_property": ["HSE06 single point with band energies, 2 runs (6 atoms, 25 k-points): 12 s (bands at 2 k-points) and 16 s (bands at 6 k-points) on 16 vCPUs (Intel Xeon).", "HSE06+SOC single point with band energies (6 atoms, 25 k-points, bands at 2 k-points): 77 s on 16 vCPUs (Intel Xeon).", "Together these used 28 vCPU-minutes."]}}